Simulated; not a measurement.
{"formula": "NiP2TeO8", "space_group": "P2_1/m", "property": "Bader charges", "method": {"name": "r²SCAN+U (U = 2.4 eV on Ni), with Bader's analysis of the density", "program": "our DFT code", "known_error": "In our tests on over 100 crystals, our DFT code's and VASP's mean charges of an element differed by 0.01 e in the median, and by about 0.3 e at most, in perchlorates, where our DFT code's match a calculation with all the electrons."}, "notes": ["Sites are numbered by element in the order of the structure's list, and are given only where an element's atoms differ by 0.05 e or more.", "A Bader charge is not an oxidation state: in a salt it's usually smaller, and in an alloy it also counts how the atoms share the space.", "Our own script averages the atoms' charges, and gives any maximum of the density on a bond between two like atoms of a non-metal or metalloid to those atoms.", "The values leave out spin–orbit coupling.", "The remaining notes are on the crystal's structure and ground state.", "In our tests on oxides of divalent Mn or Ni, the gap in r²SCAN with a U was mostly too narrow, by up to 1.8 eV.", "r²SCAN+U can choose the wrong magnetic order, or give one to a crystal that really has none."], "caution": "The crystal's structure or ground state is in some doubt; see the notes after the results.", "structure": {"cell": {"a": 4.78, "b": 6.36, "c": 9.7, "beta": 99.82}, "sites": [["Ni", "2e", 0.155, 0.25, 0.2175], ["P", "2e", 0.7419, 0.25, 0.4068], ["P", "2e", 0.8329, 0.25, 0.8921], ["Te", "2e", 0.2864, 0.25, 0.6808], ["O", "2e", 0.1446, 0.25, 0.8519], ["O", "2e", 0.4232, 0.25, 0.3981], ["O", "2e", 0.8715, 0.25, 0.5628], ["O", "2e", 0.8782, 0.25, 0.0478], ["O", "4f", 0.1449, 0.5661, 0.6731], ["O", "4f", 0.3308, 0.5575, 0.1779]], "relaxed_in": "r²SCAN+U (U = 2.4 eV on Ni)", "starting_structure": "a calculated one from the Materials Project"}, "values": {"mean_charges_e": {"Ni": 1.46, "P": 3.87, "Te": 2.57, "O": -1.47}, "charges_of_unlike_sites_e": {"O1": -1.4, "O2": -1.51, "O3": -1.48, "O4": -1.5, "O5": -1.47, "O6": -1.48}, "mean_basin_volumes_Å3": {"Ni": 10.1, "P": 2.8, "Te": 14.5, "O": 14.4}}, "ground_state": {"method": "r²SCAN+U", "program": "our DFT code", "energy_above_hull_meV_per_atom": 48, "magnetic_order": "antiferromagnetic"}, "notes_on_the_results": {"notes": ["The remaining notes are on the crystal's structure and ground state.", "The crystal's relaxation moved far from the starting structure."]}, "run_times": {"this_property": ["Our DFT code, r²SCAN+U single point with Bader charges (48 atoms, 72 k-points, spin-polarised): 2.7 min on 16 vCPUs (AMD EPYC)."]}}